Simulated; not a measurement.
{"material": "amorphous Ta₀.₉Al₀.₁O₂.₄ on SiGe", "family": "amorphous insulators on silicon, germanium and other cubic channels", "design": {"channel": "SiGe", "host": "Ta", "guest": "Al", "share": 0.1, "nitrogen": 0}, "what": "one periodic stack of amorphous Ta₀.₉Al₀.₁O₂.₄ and SiGe(001), with two interfaces", "formula": "Al3Ta31Ge44O98Si44", "method": "A stack is periodic, with two abrupt interfaces on SiGe(001), and has no native oxide, interlayer, hydrogen or fixed charge. The insulator has just enough extra anions to take the electrons of the faces' cut bonds. The channel is an unstrained, ordered cell of eight atoms, and not a random alloy. The insulator was melted and quenched between the faces by the learned potential PET-MAD, with every mass set to 25 u, under restraints that keep the channel whole, its back bonds free of anions, the anions apart and the film unpolarised. Then r²SCAN relaxed it for up to about eight steps at one k-point, with the channel's inner planes held, and lined up the two sides by the potentials at their atoms. The insulator's edges are medians over 6 cells of the glass alone, which PET-MAD quenched and r²SCAN relaxed. They are from PBE0 with 1/ε∞ of exact exchange, in one snapshot of PET-MAD's zero-point and 300 K vibrations. The channel's edges are HSE06's at r²SCAN's lattice, with the valence edge raised as spin–orbit coupling raises r²SCAN's. The code is our DFT code, but for the channel's lattice and spin–orbit shift and the glass's ε∞, which are VASP's.", "check_against_measurements": {"summary": "This method failed its check, against internal photoemission from one group on 12 channels and photoemission from seven groups on silicon. Between channels, a change in the insulator's conduction edge over the channel's valence edge was 0.68 eV off (root mean square), where 0.5 was allowed and predicting no change gives 0.70. A change of insulator was 0.69 eV off for electrons, against 0.64, and 0.87 for holes, against 0.92. Without silica, both were about twice as far off as predicting no change. Against internal photoemission, the conduction edges of insulators other than silica lay 0.5 eV too low on silicon, on average, and 0.5 eV too high on germanium. Barriers for holes were 0.7 eV too high on average, and Al₂O₃'s and HfO₂'s on silicon 0.9 to 2.3 eV too high. Nine of the alloy channels weren't compared, SiGe among them. The channel's gap, which the barrier for electrons subtracts, is unchecked, as are the density, the permittivity and the bonds.", "properties": {}}, "caveats": ["The potential feels no long-range field, and it sets where the ions near the interface end up, and so the interface's dipole. Melting eight pairs again in r²SCAN moved their mean barriers by up to 0.7 eV, and the standard errors leave that out.", "A stack has a gap if r²SCAN gives it over 0.3 eV at its one k-point. The others are averaged in, and the mean is unsound if they are the majority.", "By our own rule, a cell is partly crystallised if its cations' strongest Bragg peak is over half a perfect crystal's. Glassy ones have 0.15 to 0.4 of it, and some lie between.", "The hybrid's gaps of these glasses can miss those of real films by about 2 eV either way. Silica's is 9.9 eV against a measured 8.9 (Afanas'ev and Stesmans, 2000)."], "this_stack": {"electron_barrier_ev": 1.541, "hole_barrier_ev": 3.326, "r2scan_gap_at_one_k_point_ev": 0.808}, "mean_of_all_stacks": {"electron_barrier_ev": 0.949, "hole_barrier_ev": 3.917, "percent_with_a_gap": 90.0}, "partly_crystallised": false, "strongest_bragg_peak_of_the_cations": 0.246, "mean_atom_of_the_channel_faces": {"bonds_to_insulator_anions": 2.0, "bonds_to_insulator_cations": 0.0, "bonds_along_the_face": 0.0, "share_with_under_four_bonds": 0.062}, "largest_force_left_ev_angstrom": 0.06, "quench_ps": 13.8, "structure_from_learned_potential": {"lattice_angstrom": [[11.106, 0.0, 0.0], [0.0, 11.106, 0.0], [0.0, 0.0, 31.967]], "sites_fractional": [["Si", 0.9832, 0.9885, 0.4405], ["Ge", 0.2659, 0.2254, 0.4227], ["Si", 0.9798, 0.4647, 0.4402], ["Ge", 0.2816, 0.7725, 0.4368], ["Si", 0.527, 0.955, 0.4512], ["Ge", 0.7556, 0.2697, 0.4309], ["Si", 0.5061, 0.5205, 0.4365], ["Ge", 0.7347, 0.713, 0.4345], ["Si", 0.1234, 0.3697, 0.3941], ["Ge", 0.4053, 0.0942, 0.3885], ["Si", 0.1202, 0.8789, 0.3959], ["Ge", 0.3824, 0.6297, 0.3896], ["Si", 0.6047, 0.3753, 0.3913], ["Ge", 0.8816, 0.1236, 0.3928], ["Si", 0.6245, 0.8666, 0.3931], ["Ge", 0.8911, 0.6134, 0.3935], ["Si", 0.0045, 0.2487, 0.3483], ["Ge", 0.2418, 0.0007, 0.3483], ["Si", 0.0058, 0.7489, 0.3503], ["Ge", 0.2445, 0.5009, 0.3496], ["Si", 0.4996, 0.2454, 0.3462], ["Ge", 0.7472, 0.0001, 0.3499], ["Si", 0.5049, 0.7519, 0.3467], ["Ge", 0.745, 0.4993, 0.3494], ["Si", 0.1223, 0.125, 0.304], ["Ge", 0.3778, 0.375, 0.304], ["Si", 0.1223, 0.625, 0.304], ["Ge", 0.3778, 0.875, 0.304], ["Si", 0.6223, 0.125, 0.304], ["Ge", 0.8778, 0.375, 0.304], ["Si", 0.6223, 0.625, 0.304], ["Ge", 0.8778, 0.875, 0.304], ["Si", 0.0027, 0.0, 0.2606], ["Ge", 0.2472, 0.25, 0.2606], ["Si", 0.0027, 0.5, 0.2606], ["Ge", 0.2472, 0.75, 0.2606], ["Si", 0.5027, 0.0, 0.2606], ["Ge", 0.7472, 0.25, 0.2606], ["Si", 0.5027, 0.5, 0.2606], ["Ge", 0.7472, 0.75, 0.2606], ["Si", 0.1223, 0.375, 0.2171], ["Ge", 0.3778, 0.125, 0.2171], ["Si", 0.1223, 0.875, 0.2171], ["Ge", 0.3778, 0.625, 0.2171], ["Si", 0.6223, 0.375, 0.2171], ["Ge", 0.8778, 0.125, 0.2171], ["Si", 0.6223, 0.875, 0.2171], ["Ge", 0.8778, 0.625, 0.2171], ["Si", 0.0027, 0.25, 0.1737], ["Ge", 0.2472, 0.0, 0.1737], ["Si", 0.0027, 0.75, 0.1737], ["Ge", 0.2472, 0.5, 0.1737], ["Si", 0.5027, 0.25, 0.1737], ["Ge", 0.7472, 0.0, 0.1737], ["Si", 0.5027, 0.75, 0.1737], ["Ge", 0.7472, 0.5, 0.1737], ["Si", 0.1223, 0.125, 0.1303], ["Ge", 0.3778, 0.375, 0.1303], ["Si", 0.1223, 0.625, 0.1303], ["Ge", 0.3778, 0.875, 0.1303], ["Si", 0.6223, 0.125, 0.1303], ["Ge", 0.8778, 0.375, 0.1303], ["Si", 0.6223, 0.625, 0.1303], ["Ge", 0.8778, 0.875, 0.1303], ["Si", 0.0004, 0.0044, 0.0846], ["Ge", 0.2445, 0.2486, 0.0856], ["Si", 0.0026, 0.5004, 0.0894], ["Ge", 0.2371, 0.7607, 0.0887], ["Si", 0.4977, 0.0098, 0.0862], ["Ge", 0.7432, 0.2533, 0.0834], ["Si", 0.503, 0.5051, 0.0897], ["Ge", 0.7454, 0.7534, 0.0863], ["Si", 0.1106, 0.3736, 0.0446], ["Ge", 0.3858, 0.1451, 0.0395], ["Si", 0.1219, 0.8831, 0.04], ["Ge", 0.3799, 0.6386, 0.0532], ["Si", 0.6165, 0.3956, 0.0419], ["Ge", 0.8831, 0.1331, 0.039], ["Si", 0.6121, 0.8778, 0.0448], ["Ge", 0.894, 0.6351, 0.0472], ["Si", 0.9679, 0.2929, 0.9945], ["Ge", 0.2684, 0.9994, 0.9988], ["Si", 0.0465, 0.7137, 0.0011], ["Ge", 0.2538, 0.5074, 0.0152], ["Si", 0.4666, 0.317, 0.9971], ["Ge", 0.7493, 0.9926, 0.003], ["Si", 0.4632, 0.7739, 0.0048], ["Ge", 0.7682, 0.5134, 0.0037], ["O", 0.3993, 0.5435, 0.5727], ["O", 0.0062, 0.2057, 0.6717], ["O", 0.0425, 0.4693, 0.6674], ["O", 0.2496, 0.1786, 0.4738], ["O", 0.2866, 0.2041, 0.5539], ["Ta", 0.0704, 0.3621, 0.8983], ["O", 0.1133, 0.987, 0.6544], ["O", 0.9499, 0.601, 0.7795], ["O", 0.7308, 0.8538, 0.575], ["O", 0.5173, 0.3978, 0.7753], ["Ta", 0.7993, 0.9571, 0.7452], ["O", 0.749, 0.73, 0.4901], ["O", 0.4639, 0.4469, 0.6885], ["O", 0.7657, 0.5077, 0.8121], ["O", 0.2031, 0.2043, 0.7836], ["O", 0.2376, 0.962, 0.5369], ["O", 0.9947, 0.7195, 0.953], ["O", 0.6409, 0.8053, 0.9161], ["O", 0.8983, 0.406, 0.8879], ["Ta", 0.7965, 0.8753, 0.5151], ["O", 0.9847, 0.8228, 0.8029], ["O", 0.2252, 0.8166, 0.797], ["Ta", 0.4007, 0.8069, 0.7987], ["Ta", 0.0128, 0.056, 0.6983], ["O", 0.9455, 0.8049, 0.5377], ["O", 0.2176, 0.2683, 0.9047], ["O", 0.8256, 0.8728, 0.9756], ["O", 0.0918, 0.3614, 0.594], ["Al", 0.4695, 0.6766, 0.5872], ["Ta", 0.1369, 0.6934, 0.9115], ["O", 0.0528, 0.0456, 0.48], ["O", 0.0502, 0.2711, 0.5191], ["O", 0.4315, 0.9564, 0.6957], ["O", 0.8756, 0.9111, 0.4619], ["O", 0.0791, 0.6959, 0.8571], ["Ta", 0.9934, 0.8833, 0.8593], ["O", 0.2382, 0.4282, 0.5186], ["O", 0.7282, 0.2258, 0.892], ["O", 0.1561, 0.6058, 0.5546], ["O", 0.3326, 0.0223, 0.6126], ["O", 0.5343, 0.2765, 0.9554], ["Ta", 0.145, 0.1332, 0.52], ["O", 0.4541, 0.2081, 0.878], ["O", 0.2207, 0.0569, 0.9504], ["O", 0.0824, 0.3407, 0.8406], ["O", 0.3555, 0.4088, 0.9867], ["O", 0.564, 0.2113, 0.5552], ["Ta", 0.6278, 0.1127, 0.5126], ["Ta", 0.7739, 0.3748, 0.8495], ["O", 0.8963, 0.7061, 0.6207], ["O", 0.0562, 0.023, 0.8291], ["O", 0.1753, 0.5484, 0.8088], ["O", 0.477, 0.0101, 0.5436], ["O", 0.5294, 0.5925, 0.8836], ["Ta", 0.4859, 0.804, 0.6829], ["O", 0.1294, 0.0109, 0.7395], ["O", 0.866, 0.3768, 0.4453], ["O", 0.1302, 0.8004, 0.5995], ["Ta", 0.7737, 0.0882, 0.8518], ["O", 0.658, 0.8021, 0.67], ["O", 0.1193, 0.6573, 0.7316], ["O", 0.6304, 0.0298, 0.8735], ["Ta", 0.0126, 0.5269, 0.72], ["O", 0.8907, 0.9325, 0.6928], ["Ta", 0.4859, 0.2982, 0.8228], ["O", 0.4478, 0.8238, 0.8536], ["O", 0.813, 0.2385, 0.819], ["O", 0.8683, 0.7734, 0.8827], ["O", 0.4559, 0.2357, 0.6295], ["O", 0.3316, 0.3589, 0.8278], ["O", 0.7747, 0.0442, 0.5314], ["Ta", 0.4821, 0.7257, 0.9048], ["O", 0.3644, 0.8714, 0.9896], ["O", 0.4336, 0.7707, 0.6299], ["O", 0.907, 0.0888, 0.747], ["Ta", 0.7729, 0.6151, 0.7631], ["O", 0.4106, 0.7509, 0.5428], ["Al", 0.3766, 0.8948, 0.5242], ["Ta", 0.1904, 0.0439, 0.7942], ["O", 0.4361, 0.5172, 0.481], ["O", 0.7074, 0.2316, 0.482], ["O", 0.8887, 0.009, 0.8837], ["O", 0.6294, 0.9291, 0.4891], ["O", 0.1654, 0.6281, 0.9878], ["O", 0.9452, 0.5393, 0.5626], ["O", 0.2479, 0.6939, 0.4825], ["Ta", 0.1739, 0.9642, 0.6005], ["O", 0.5258, 0.8632, 0.7625], ["O", 0.41, 0.682, 0.7113], ["O", 0.8411, 0.5513, 0.7134], ["O", 0.6292, 0.5939, 0.4406], ["O", 0.7758, 0.9867, 0.8048], ["O", 0.7592, 0.6043, 0.9571], ["Ta", 0.0954, 0.6916, 0.7917], ["O", 0.4101, 0.6417, 0.7906], ["O", 0.6575, 0.0316, 0.7277], ["O", 0.3564, 0.9897, 0.7809], ["O", 0.7812, 0.7831, 0.7574], ["Ta", 0.4478, 0.528, 0.7441], ["O", 0.6238, 0.6427, 0.5997], ["Ta", 0.3194, 0.5747, 0.5221], ["O", 0.1072, 0.8685, 0.9029], ["Ta", 0.0132, 0.6928, 0.5738], ["O", 0.4454, 0.0484, 0.9315], ["O", 0.5316, 0.1519, 0.7941], ["O", 0.2701, 0.0463, 0.8541], ["Ta", 0.5853, 0.1415, 0.9196], ["O", 0.0564, 0.3939, 0.7514], ["O", 0.2991, 0.4377, 0.7481], ["Ta", 0.4167, 0.1417, 0.5797], ["Ta", 0.7339, 0.751, 0.6192], ["O", 0.8586, 0.3876, 0.9896], ["O", 0.6784, 0.0723, 0.9627], ["O", 0.12, 0.515, 0.913], ["Ta", 0.3908, 0.2989, 0.6781], ["O", 0.02, 0.2703, 0.9486], ["O", 0.0742, 0.0766, 0.5741], ["O", 0.0266, 0.5034, 0.4849], ["O", 0.399, 0.8834, 0.4665], ["Al", 0.0832, 0.3275, 0.6472], ["Ta", 0.0757, 0.4341, 0.5418], ["Ta", 0.1886, 0.3832, 0.7931], ["O", 0.603, 0.3783, 0.854], ["O", 0.2314, 0.3037, 0.6666], ["Ta", 0.4936, 0.0442, 0.7475], ["O", 0.3017, 0.7045, 0.9117], ["Ta", 0.308, 0.1234, 0.9022], ["Ta", 0.791, 0.7583, 0.9337], ["O", 0.5183, 0.0976, 0.4637], ["O", 0.499, 0.6914, 0.9658], ["O", 0.6152, 0.5923, 0.7455], ["O", 0.4259, 0.1833, 0.7189]]}, "structure_after_r2scan": {"lattice_angstrom": [[11.106, 0.0, 0.0], [0.0, 11.106, 0.0], [0.0, 0.0, 31.967]], "sites_fractional": [["Si", 0.9845, 0.978, 0.4382], ["Ge", 0.2757, 0.2165, 0.4211], ["Si", 0.9851, 0.4539, 0.4373], ["Ge", 0.2837, 0.7658, 0.4352], ["Si", 0.5314, 0.9466, 0.4479], ["Ge", 0.759, 0.2638, 0.4292], ["Si", 0.5092, 0.5139, 0.4329], ["Ge", 0.7374, 0.7033, 0.4314], ["Si", 0.1272, 0.3592, 0.3927], ["Ge", 0.4138, 0.0862, 0.3859], ["Si", 0.1237, 0.8724, 0.3953], ["Ge", 0.3827, 0.6256, 0.3882], ["Si", 0.6071, 0.366, 0.3903], ["Ge", 0.8826, 0.1175, 0.3924], ["Si", 0.6289, 0.8572, 0.3919], ["Ge", 0.8969, 0.6073, 0.3925], ["Si", 0.0024, 0.2448, 0.3472], ["Ge", 0.2409, 0.9996, 0.3481], ["Si", 0.0054, 0.7467, 0.3491], ["Ge", 0.2431, 0.4972, 0.3487], ["Si", 0.4982, 0.2433, 0.3448], ["Ge", 0.7459, 0.9967, 0.3491], ["Si", 0.5036, 0.7499, 0.3458], ["Ge", 0.7445, 0.4963, 0.349], ["Si", 0.1223, 0.125, 0.304], ["Ge", 0.3778, 0.375, 0.304], ["Si", 0.1223, 0.625, 0.304], ["Ge", 0.3778, 0.875, 0.304], ["Si", 0.6223, 0.125, 0.304], ["Ge", 0.8778, 0.375, 0.304], ["Si", 0.6223, 0.625, 0.304], ["Ge", 0.8778, 0.875, 0.304], ["Si", 0.0027, 0.0, 0.2606], ["Ge", 0.2472, 0.25, 0.2606], ["Si", 0.0027, 0.5, 0.2606], ["Ge", 0.2472, 0.75, 0.2606], ["Si", 0.5027, 0.0, 0.2606], ["Ge", 0.7472, 0.25, 0.2606], ["Si", 0.5027, 0.5, 0.2606], ["Ge", 0.7472, 0.75, 0.2606], ["Si", 0.1223, 0.375, 0.2171], ["Ge", 0.3778, 0.125, 0.2171], ["Si", 0.1223, 0.875, 0.2171], ["Ge", 0.3778, 0.625, 0.2171], ["Si", 0.6223, 0.375, 0.2171], ["Ge", 0.8778, 0.125, 0.2171], ["Si", 0.6223, 0.875, 0.2171], ["Ge", 0.8778, 0.625, 0.2171], ["Si", 0.0027, 0.25, 0.1737], ["Ge", 0.2472, 0.0, 0.1737], ["Si", 0.0027, 0.75, 0.1737], ["Ge", 0.2472, 0.5, 0.1737], ["Si", 0.5027, 0.25, 0.1737], ["Ge", 0.7472, 0.0, 0.1737], ["Si", 0.5027, 0.75, 0.1737], ["Ge", 0.7472, 0.5, 0.1737], ["Si", 0.1223, 0.125, 0.1303], ["Ge", 0.3778, 0.375, 0.1303], ["Si", 0.1223, 0.625, 0.1303], ["Ge", 0.3778, 0.875, 0.1303], ["Si", 0.6223, 0.125, 0.1303], ["Ge", 0.8778, 0.375, 0.1303], ["Si", 0.6223, 0.625, 0.1303], ["Ge", 0.8778, 0.875, 0.1303], ["Si", 0.0015, 0.002, 0.0845], ["Ge", 0.2456, 0.2473, 0.0855], ["Si", 0.0033, 0.4989, 0.0892], ["Ge", 0.2389, 0.7578, 0.0885], ["Si", 0.499, 0.0077, 0.0858], ["Ge", 0.7449, 0.251, 0.0832], ["Si", 0.5049, 0.5026, 0.0893], ["Ge", 0.7477, 0.7511, 0.0862], ["Si", 0.1112, 0.3718, 0.0441], ["Ge", 0.3842, 0.1402, 0.0385], ["Si", 0.1208, 0.8771, 0.0392], ["Ge", 0.3805, 0.6342, 0.0521], ["Si", 0.6165, 0.3897, 0.041], ["Ge", 0.8838, 0.1283, 0.038], ["Si", 0.6122, 0.8727, 0.0442], ["Ge", 0.8928, 0.6291, 0.0455], ["Si", 0.9714, 0.2874, 0.9945], ["Ge", 0.268, 0.991, 0.9987], ["Si", 0.0467, 0.7078, 0.9999], ["Ge", 0.2556, 0.5025, 0.0137], ["Si", 0.4673, 0.3092, 0.9964], ["Ge", 0.7517, 0.9834, 0.003], ["Si", 0.4641, 0.7691, 0.004], ["Ge", 0.7704, 0.5021, 0.0024], ["O", 0.4052, 0.5318, 0.5703], ["O", 0.0216, 0.1886, 0.67], ["O", 0.0567, 0.4525, 0.6657], ["O", 0.2538, 0.1597, 0.4709], ["O", 0.2954, 0.1882, 0.5513], ["Ta", 0.0809, 0.3502, 0.8979], ["O", 0.123, 0.9681, 0.6524], ["O", 0.9639, 0.5829, 0.7776], ["O", 0.7366, 0.8413, 0.5723], ["O", 0.5297, 0.3796, 0.7732], ["Ta", 0.8125, 0.938, 0.7436], ["O", 0.7486, 0.7187, 0.4872], ["O", 0.4799, 0.4294, 0.6858], ["O", 0.7793, 0.488, 0.8097], ["O", 0.2152, 0.1889, 0.7838], ["O", 0.2417, 0.9465, 0.5333], ["O", 0.9949, 0.7099, 0.9514], ["O", 0.6472, 0.7882, 0.9135], ["O", 0.9088, 0.3895, 0.8868], ["Ta", 0.8001, 0.8618, 0.5123], ["O", 0.9939, 0.8064, 0.8007], ["O", 0.2383, 0.8, 0.7942], ["Ta", 0.4133, 0.789, 0.7959], ["Ta", 0.0282, 0.0395, 0.6973], ["O", 0.9492, 0.7855, 0.5334], ["O", 0.2262, 0.2536, 0.9021], ["O", 0.824, 0.8623, 0.9743], ["O", 0.1017, 0.3452, 0.5914], ["Al", 0.4771, 0.6638, 0.5851], ["Ta", 0.1428, 0.6825, 0.9114], ["O", 0.0529, 0.0319, 0.4787], ["O", 0.0583, 0.2553, 0.5162], ["O", 0.4443, 0.9452, 0.693], ["O", 0.8781, 0.8961, 0.4583], ["O", 0.087, 0.6834, 0.8559], ["Ta", 0.0001, 0.8681, 0.8576], ["O", 0.2472, 0.4146, 0.5151], ["O", 0.7346, 0.2125, 0.8897], ["O", 0.1628, 0.5904, 0.5516], ["O", 0.3407, 0.0019, 0.6087], ["O", 0.5329, 0.2644, 0.9543], ["Ta", 0.1514, 0.1149, 0.5177], ["O", 0.4623, 0.1949, 0.8762], ["O", 0.2272, 0.0441, 0.9484], ["O", 0.0933, 0.3324, 0.8391], ["O", 0.3565, 0.4014, 0.9854], ["O", 0.5706, 0.1972, 0.5531], ["Ta", 0.6346, 0.1012, 0.5098], ["Ta", 0.7846, 0.3572, 0.8484], ["O", 0.9009, 0.6878, 0.6168], ["O", 0.0682, 0.0045, 0.8259], ["O", 0.1912, 0.5359, 0.8073], ["O", 0.4824, 0.9974, 0.5405], ["O", 0.5272, 0.573, 0.885], ["Ta", 0.4972, 0.7901, 0.682], ["O", 0.149, 0.9973, 0.7371], ["O", 0.8643, 0.3761, 0.4429], ["O", 0.1339, 0.7849, 0.5955], ["Ta", 0.7768, 0.0722, 0.8492], ["O", 0.6672, 0.7868, 0.6678], ["O", 0.1303, 0.644, 0.7298], ["O", 0.6367, 0.0159, 0.8734], ["Ta", 0.0276, 0.5102, 0.7184], ["O", 0.9048, 0.916, 0.6912], ["Ta", 0.4998, 0.283, 0.8216], ["O", 0.4624, 0.8037, 0.8503], ["O", 0.8205, 0.2223, 0.8168], ["O", 0.8734, 0.7639, 0.881], ["O", 0.4677, 0.2139, 0.6291], ["O", 0.3452, 0.3451, 0.8255], ["O", 0.783, 0.0315, 0.5271], ["Ta", 0.4876, 0.7112, 0.9039], ["O", 0.3653, 0.8652, 0.9882], ["O", 0.4456, 0.7569, 0.6284], ["O", 0.9226, 0.0679, 0.7463], ["Ta", 0.7862, 0.5948, 0.7608], ["O", 0.4188, 0.7393, 0.5407], ["Al", 0.3825, 0.8818, 0.5216], ["Ta", 0.2051, 0.0282, 0.7932], ["O", 0.4402, 0.5103, 0.4777], ["O", 0.7132, 0.223, 0.4804], ["O", 0.8978, 0.9996, 0.8799], ["O", 0.634, 0.9195, 0.4864], ["O", 0.1686, 0.6266, 0.9852], ["O", 0.9526, 0.5211, 0.5586], ["O", 0.2535, 0.6883, 0.4816], ["Ta", 0.1808, 0.9474, 0.5979], ["O", 0.5356, 0.843, 0.7571], ["O", 0.4221, 0.6633, 0.7084], ["O", 0.8555, 0.5309, 0.7114], ["O", 0.6354, 0.5814, 0.4373], ["O", 0.7804, 0.968, 0.8028], ["O", 0.7627, 0.5907, 0.9548], ["Ta", 0.1065, 0.6767, 0.7901], ["O", 0.4245, 0.624, 0.7875], ["O", 0.6717, 0.0153, 0.7256], ["O", 0.3728, 0.9735, 0.7798], ["O", 0.7939, 0.7633, 0.7546], ["Ta", 0.4609, 0.5095, 0.7413], ["O", 0.6321, 0.6279, 0.5956], ["Ta", 0.3248, 0.564, 0.5198], ["O", 0.1111, 0.857, 0.9018], ["Ta", 0.0171, 0.6754, 0.5701], ["O", 0.4538, 0.0345, 0.9299], ["O", 0.5467, 0.1364, 0.7926], ["O", 0.2812, 0.0275, 0.8529], ["Ta", 0.5919, 0.1316, 0.919], ["O", 0.0718, 0.3769, 0.7496], ["O", 0.3126, 0.4192, 0.7456], ["Ta", 0.4253, 0.1271, 0.5778], ["Ta", 0.7397, 0.7362, 0.6162], ["O", 0.8591, 0.3766, 0.9864], ["O", 0.6859, 0.0643, 0.9615], ["O", 0.1295, 0.5035, 0.9117], ["Ta", 0.4031, 0.2824, 0.6769], ["O", 0.0317, 0.2642, 0.9493], ["O", 0.082, 0.0622, 0.5724], ["O", 0.0363, 0.4883, 0.482], ["O", 0.4039, 0.8754, 0.4639], ["Al", 0.0966, 0.3115, 0.6448], ["Ta", 0.0852, 0.4171, 0.5387], ["Ta", 0.2009, 0.3698, 0.7926], ["O", 0.6134, 0.3687, 0.8523], ["O", 0.2453, 0.2895, 0.6632], ["Ta", 0.5072, 0.0289, 0.7453], ["O", 0.3061, 0.6984, 0.9101], ["Ta", 0.3161, 0.1078, 0.9009], ["Ta", 0.797, 0.7455, 0.933], ["O", 0.5267, 0.0896, 0.4602], ["O", 0.5005, 0.6859, 0.965], ["O", 0.63, 0.571, 0.7419], ["O", 0.4382, 0.1675, 0.7182]]}, "definitions": "The barrier for holes is the channel's valence edge less the insulator's, and that for electrons is the insulator's conduction edge less the channel's. By our own rule, the glass's valence edge passes over one filled level for every 20 anions, which in oxides usually puts it 0.2 to 0.7 eV under the highest, and with nitrogen can put it further. Its conduction edge passes over up to as many empty levels that are spread over fewer than ten atoms.", "run_times": ["r²SCAN and HSE06 on the channel's crystal in our DFT code (8 atoms): 40 s on 16 vCPUs (AMD EPYC).", "melt, quench and vibrations of the glass with PET-MAD, 6 runs (102 atoms): 797 to 1,451 s each on 4 vCPUs (AMD EPYC, Intel Xeon).", "r²SCAN relaxation of the glass in our DFT code, 6 runs (102 atoms): 92 to 294 s each on 16 vCPUs (AMD EPYC).", "levels of the glass in our DFT code, once with HSE06 and twice with dielectric-dependent PBE0, 6 runs (102 atoms): 207 to 438 s each on 16 vCPUs (AMD EPYC, Intel Xeon).", "melt and quench of the insulator on the channel with PET-MAD, 10 runs (220 atoms): 564 to 1,310 s each on 16 vCPUs (AMD EPYC, Intel Xeon).", "r²SCAN relaxation of the stack in our DFT code, 10 runs (220 atoms): 150 to 591 s each on 16 vCPUs (AMD EPYC, Intel Xeon)."]}